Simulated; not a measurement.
{"formula": "LaAuSi", "space_group": "P6_3/mmc", "property": "Bader charges", "method": {"name": "r²SCAN, with Bader's analysis of the density", "program": "our DFT code", "known_error": "In our tests on over 100 crystals, our DFT code's and VASP's mean charges of an element differed by 0.01 e in the median, and by about 0.3 e at most, in perchlorates, where our DFT code's match a calculation with all the electrons."}, "notes": ["A Bader charge is not an oxidation state: in a salt it's usually smaller, and in an alloy it also counts how the atoms share the space.", "Our own script averages the atoms' charges, and gives any maximum of the density on a bond between two like atoms of a non-metal or metalloid to those atoms.", "Electrons between the atoms, as in an electride, count as an atom's unless the density has a maximum there.", "The values leave out spin–orbit coupling."], "values": {"mean_charges_e": {"La": 1.66, "Au": -1.28, "Si": -0.38}, "mean_basin_volumes_Å3": {"La": 21.9, "Au": 26.8, "Si": 21.5}}, "structure": {"cell": {"a": 4.372, "c": 8.481}, "sites": [["La", "2a", 0, 0, 0], ["Au", "2c", "1/3", "2/3", 0.25], ["Si", "2d", "1/3", "2/3", 0.75]], "relaxed_in": "r²SCAN", "starting_structure": "a calculated one, made by putting other elements into a structure from the Materials Project or the Crystallography Open Database and relaxing it with the learned potential PET-OMat"}, "ground_state": {"method": "r²SCAN", "program": "our DFT code", "energy_above_hull_meV_per_atom": 0, "magnetic_order": "none"}, "run_times": {"this_property": ["Our DFT code, r²SCAN single point with Bader charges (6 atoms, 726 k-points): 12 s on 4 vCPUs (AMD EPYC)."]}}